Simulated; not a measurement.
{"formula": "Mg30MnFeO32", "space_group": "Pmmm", "property": "band gap", "method": {"name": "HSE06, without phonons or spin–orbit coupling", "program": "dft", "known_error": "In our tests on 44 magnetic insulators of 3d metals, HSE06 missed the measured gap, mostly an edge of absorption, by 0.7 eV on average, and was usually too wide."}, "notes": ["Whether the gap is direct is left open, since the calculated cell is nearly 32 copies of a smaller one, whose bands it folds together.", "Excitations within a partly filled d shell can absorb light far below this gap.", "The remaining notes are on the crystal's structure and ground state.", "r²SCAN+U can choose the wrong magnetic order, or give one to a crystal that really has none.", "With a U, an order of the d orbitals can distort a crystal far more than it really does."], "caution": "The crystal's structure or ground state is in some doubt; see the notes after the results.", "structure": {"cell": {"a": 8.421, "b": 8.446, "c": 8.446}, "sites": [["Mg", "1a", 0, 0, 0], ["Mg", "1b", 0.5, 0, 0], ["Mg", "1c", 0, 0, 0.5], ["Mg", "1e", 0, 0.5, 0], ["Mg", "1f", 0.5, 0.5, 0], ["Mg", "1h", 0.5, 0.5, 0.5], ["Mg", "4u", 0, 0.2502, 0.2501], ["Mg", "4v", 0.5, 0.251, 0.249], ["Mg", "4w", 0.2488, 0, 0.2488], ["Mg", "4x", 0.2499, 0.5, 0.2486], ["Mg", "4y", 0.2497, 0.2499, 0], ["Mg", "4z", 0.249, 0.2496, 0.5], ["Mn", "1d", 0.5, 0, 0.5], ["Fe", "1g", 0, 0.5, 0.5], ["O", "2i", 0.2495, 0, 0], ["O", "2j", 0.2445, 0, 0.5], ["O", "2k", 0.2508, 0.5, 0], ["O", "2l", 0.2493, 0.5, 0.5], ["O", "2m", 0, 0.2494, 0], ["O", "2n", 0, 0.244, 0.5], ["O", "2o", 0.5, 0.2509, 0], ["O", "2p", 0.5, 0.2571, 0.5], ["O", "2q", 0, 0, 0.2483], ["O", "2r", 0, 0.5, 0.2431], ["O", "2s", 0.5, 0, 0.2434], ["O", "2t", 0.5, 0.5, 0.2496], ["O", "8A", 0.2502, 0.2501, 0.2505]], "relaxed_in": "r²SCAN+U (U = 1.7 eV on Mn and 2.5 eV on Fe)", "starting_structure": "a calculated one from the Materials Project"}, "values": {"band_gap_eV": 3.84, "gap_type": null, "least_direct_gap_eV": null, "sizes_of_the_largest_moments_within_atomic_spheres_μB": {"Mn": 4.2, "Fe": 3.45}}, "ground_state": {"method": "r²SCAN+U", "program": "dft", "energy_above_hull_meV_per_atom": 7, "band_gap_eV": 3.43, "magnetic_order": "ferrimagnetic", "kind_of_order_is_decided_in_this_method": false}, "notes_on_the_results": {"notes": ["The remaining notes are on the crystal's structure and ground state.", "The crystal's structure is within 0.1 Å of space group P4/mmm.", "The crystal's relaxation began in space group P4/mmm with 64 atoms in the primitive cell, and didn't keep that symmetry.", "The lowest calculated mixture of competing phases rests on the fitted energy of Fe, with which that metal's compounds are usually off by 0.1 eV for each of its atoms, and seldom by over 0.3. Alloys and other metal-rich compounds of Fe are left out in r²SCAN+U, and one of them might lower the mixture.", "The magnetic order is undecided, since the lowest states are too close to rank with confidence."]}, "run_times": {"this_property": ["HSE06 single point with band energies, 2 runs (64 atoms, 8 k-points, bands at 6 k-points, spin-polarised): 90 s to 1.8 min each on 32 vCPUs (Intel Xeon).", "PBEsol+U single point, 2 runs (64 atoms, 4 k-points, spin-polarised): 24 to 58 s each on 4 vCPUs.", "PBEsol+U search for the lowest filling of the orbitals (64 atoms, 4 k-points, spin-polarised, light settings): 83 s on 16 vCPUs (Intel Xeon).", "Together these used 2.2 vCPU-hours."]}}